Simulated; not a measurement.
{"formula": "Cu2FeGeS4", "space_group": "Pmn2_1", "property": "orbital make-up of the electronic states", "method": {"name": "r²SCAN, with Löwdin's projections of the states", "program": "our DFT code", "known_error": "In our tests on 61 crystals, our DFT code and VASP agreed within 0.05 eV on a centre and 1 point on a share nine times in ten, but another choice of orbitals often changes a share by 10 to 60% of itself, and typically moves a centre by 0.1 eV, or by 0.3 for an early metal's d and 0.7 for a metal's p."}, "notes": ["Our DFT code projects the states on free atoms' orbitals, made orthogonal by Löwdin's method, and our own script averages over energy, so counts and shares are approximate.", "A shell's centre is the mean energy of the middle 80% of its filled states, over all its element's atoms, and its marks are the means around their 10% and 90% points. Its count includes its share of the bonds, so a formally empty shell has one too.", "Energies are from the valence-band top, and states are counted down to −12 eV, or −17 for Ge 4s, Ge 4p and S 3p. A shell may have gaps between its marks, so its centre is a mean and needn't be a level. Weight in a distant band can pull a mark far out, and the centre too.", "The shares of the highest filled and the lowest empty state are means over any states that are degenerate with them. Those within 0.3 eV can differ, since a flatter band nearby can outweigh that state.", "The rest of the states lies in shells that aren't named, such as most elements' outer s, or in no orbital, as between the atoms. Most metals' empty p shells aren't projected on, so their neighbours' counts and shares take in part of that weight.", "The remaining notes are on the crystal's structure and ground state.", "r²SCAN can choose the wrong magnetic order, or give one to a crystal that really has none."], "caution": "The crystal's structure or ground state is in some doubt; see the notes after the results.", "values": {"filled_shells": {"Cu 3d": {"electrons_per_atom": 9.7, "centre_eV": -1.98, "lower_mark_eV": -4.1, "upper_mark_eV": -0.8}, "Fe 3d": {"electrons_per_atom": 6.4, "centre_eV": -2.99, "lower_mark_eV": -5.1, "upper_mark_eV": -0.4}, "Ge 4s": {"electrons_per_atom": 1.3, "centre_eV": -10.66, "lower_mark_eV": -15.3, "upper_mark_eV": -5.0}, "Ge 4p": {"electrons_per_atom": 2.2, "centre_eV": null, "lower_mark_eV": null, "upper_mark_eV": -2.2}, "S 3p": {"electrons_per_atom": 4.8, "centre_eV": -4.25, "lower_mark_eV": -6.5, "upper_mark_eV": -1.0}}, "shares_within_0.3_eV_of_the_valence_band_top_percent": {"Fe 3d": 57, "S 3p": 18, "Cu 3d": 17, "Ge 4p": 2, "Ge 4s": 1, "the rest": 4}, "shares_within_0.3_eV_of_the_conduction_band_bottom_percent": {"Fe 3d": 68, "S 3p": 15, "Cu 3d": 5, "Ge 4s": 3, "Ge 4p": 2, "the rest": 8}, "shares_of_the_highest_filled_state_percent": {"Fe 3d": 56, "S 3p": 19, "Cu 3d": 18, "Ge 4p": 2, "Ge 4s": 1, "the rest": 4}, "shares_of_the_lowest_empty_state_percent": {"Fe 3d": 77, "S 3p": 10, "Cu 3d": 3, "Ge 4s": 2, "Ge 4p": 1, "the rest": 7}}, "structure": {"cell": {"a": 7.473, "b": 6.416, "c": 6.164}, "sites": [["Cu", "4b", 0.2492, 0.1719, 0], ["Fe", "2a", 0, 0.3385, 0.4906], ["Ge", "2a", 0, 0.6688, 0.993], ["S", "2a", 0, 0.3386, 0.8689], ["S", "2a", 0, 0.6736, 0.3602], ["S", "4b", 0.2541, 0.1636, 0.37]], "relaxed_in": "r²SCAN", "starting_structure": "a calculated one from the Open Quantum Materials Database"}, "ground_state": {"method": "r²SCAN", "program": "our DFT code", "energy_above_hull_meV_per_atom": 9, "magnetic_order": "antiferromagnetic"}, "notes_on_the_results": {"notes": ["Part of Ge 4p lies far down, among the s bands, which pull its lower mark down to −14.1 eV, and can pull its centre too, which comes out at −7.20 eV, so neither is given as a value.", "The remaining notes are on the crystal's structure and ground state.", "The crystal lies 9 meV per atom above another structure of this formula, a measured one (COD 9012061) in space group I-42m.", "Without a U, the gap in r²SCAN of a compound with moments on an open d shell can be several times too narrow."]}, "run_times": {"this_property": ["Our DFT code, r²SCAN single point with density of states (32 atoms, 4×4×4 k-mesh, 8×8×8 k-mesh for the density of states, spin-polarised): 11 min on 16 vCPUs (AMD EPYC)."]}}